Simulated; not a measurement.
{"series": "Knocking Ti, kicked with all its shared ligands, off bare TiN(100), along the normal, after a modification (4 in the cell, or 5.6 per nm²)", "what_changes": "the modifier, and with it the site", "about": "These values are gathered from the members' own records, and the series may have further members that aren't given here. A pair of members is compared in the methods that have both. The methods disagree on it if two put it in opposite orders, each by more than any stated margin, and it's otherwise too close to tell if one is within that margin. Signs are counted likewise. A percentage is null where the mean size is within the margin. Agreement between methods doesn't show that they're right.", "quantities": [{"quantity": "the least kick that takes it off, in eV", "methods_and_checks": ["Molecular dynamics in r²SCAN in VASP, on few k-points, with each threshold found to within 3%. Where surfaces are compared, each has one site, chosen for its few bonds to the host, and beside a foreign atom if any is. It needn't be the easiest site. A group's atoms all get the same velocity, and the threshold for a recoil of just one of them could be quite different. A sample was searched again in other functionals. Three thresholds in r²SCAN were checked against electron-beam damage. A threshold's largest part is the energy to free an atom, which was checked by 24 elements' cohesive energies, without zero-point or spin–orbit terms. In r²SCAN those are a mean of 0.36 eV (6%) off, and the differences between elements 0.51 eV (25%), of which 94% have the right sign. The three thresholds meet the marks that were set beforehand, and those differences miss theirs, of 20%. Neither check has a surface of this sort, so it's unchecked."], "members": [{"member": "N replaced by 2 O: TiO₄ from atom 53, with 5 bonds to N and Ti", "note": "TiO₃ leaves.", "r²SCAN": 22.9}, {"member": "N replaced by O: TiO₂ from atom 40, with 11 bonds to N and Ti", "r²SCAN": 16.7}, {"member": "added O: TiO₂ from atom 37, with 4 bonds to N and Ti", "r²SCAN": 16.3}]}, {"quantity": "the frozen removal energy, in eV", "methods_and_checks": ["In VASP, on few k-points. The energy to take the kicked atoms far away with every atom frozen, theirs and the slab's, as single points on the r²SCAN structure. The slab and the free atoms are each neutral, and each the lowest that a few starting spins led to. The other methods start from r²SCAN's electronic states, and only rVV10 has long-range dispersion. Nothing relaxes, so it's more than a desorption energy. It can't be measured."], "members": [{"member": "N replaced by 2 O: TiO₄ from atom 53, with 5 bonds to N and Ti", "r²SCAN": 20.48, "r²SCAN+rVV10": 20.88, "PBEsol": 20.73, "RPBE": 18.23}, {"member": "N replaced by O: TiO₂ from atom 40, with 11 bonds to N and Ti", "r²SCAN": 16.5, "r²SCAN+rVV10": 17.0, "PBEsol": 17.11, "RPBE": 14.18}, {"member": "added O: TiO₂ from atom 37, with 4 bonds to N and Ti", "r²SCAN": 11.85, "r²SCAN+rVV10": 12.21, "PBEsol": 11.74, "RPBE": 9.87}], "agreement": {"margin": 0.1, "all methods": {"on_each_member's_sign": {"agree": 3, "disagree": 0}, "on_each_pair's_order": {"agree": 3, "disagree": 0}}, "r²SCAN+rVV10 against r²SCAN": {"on_each_member's_sign": {"agree": 3, "disagree": 0}, "on_each_pair's_order": {"agree": 3, "disagree": 0}, "mean_difference": 0.42, "mean_absolute_difference_as_percent_of_the_mean_size": 2.6, "mean_absolute_difference_in_changes_between_members_as_percent_of_their_mean_size": 1.6}, "PBEsol against r²SCAN": {"on_each_member's_sign": {"agree": 3, "disagree": 0}, "on_each_pair's_order": {"agree": 3, "disagree": 0}, "mean_difference": 0.25, "mean_absolute_difference_as_percent_of_the_mean_size": 2.0, "mean_absolute_difference_in_changes_between_members_as_percent_of_their_mean_size": 8.3}, "RPBE against r²SCAN": {"on_each_member's_sign": {"agree": 3, "disagree": 0}, "on_each_pair's_order": {"agree": 3, "disagree": 0}, "mean_difference": -2.18, "mean_absolute_difference_as_percent_of_the_mean_size": 13.4, "mean_absolute_difference_in_changes_between_members_as_percent_of_their_mean_size": 3.9}}}]}